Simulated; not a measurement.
{"material": "amorphous Zn₀.₇Hf₀.₃O₁.₃ on 4H-SiC", "family": "amorphous insulators on GaN and silicon carbide", "design": {"channel": "4H-SiC", "host": "Zn", "guest": "Hf", "share": 0.3, "nitrogen": 0}, "what": "one periodic stack of amorphous Zn₀.₇Hf₀.₃O₁.₃ and 4H-SiC(0001), with two interfaces", "formula": "Hf15Zn35C120H24O77Si120", "method": "Quenched from the melt with the learned potential PET-MAD, and partly relaxed in r²SCAN with the channel's inner planes held. The barriers use this stack's line-up, HSE06 edges for the channel, and dielectric-dependent PBE0 edges for the vibrating glass. The channel is two mirrored halves, whose backs are capped with hydrogen and face each other across a gap.", "check_against_measurements": {"summary": "Barriers for holes were compared with 18 photoemission values from three groups, mostly of simple oxides on GaN. A change of insulator within one group's values was 0.63 eV off, against 1.03 eV for predicting no change, but among the metal oxides alone it was hardly better than predicting no change. Barriers for electrons failed the same check (1.6 eV off, no better than no change), and oxynitrides, the interface's own dipole and the other properties are unchecked.", "properties": {"barrier for holes": {"bar": "missed, with an error in a change of 0.63 eV, where 0.5 was allowed and predicting no change gives 1.03", "least_change_taken_as_resolved": "0.65 eV"}}, "failed": {"barrier for electrons": "an error in a change of 1.63 eV, against a bar of 0.50 and 1.60 for predicting no change"}}, "known_limit": "Against 12 measured cases on GaN and SiC, ten of this method's conduction edges were within about 0.8 eV, as often high as low. MgO's was about 3 eV too low, and that of an oxide of Al and Ti 1.5 eV too high. So a change in the barrier for electrons between insulators was no better than predicting none.", "caveats": ["By our own rule, a cell is partly crystallised if its cations' strongest Bragg peak is over half a perfect crystal's. Glassy ones have 0.15 to 0.4 of it, and some lie between.", "The hybrid's gaps of these glasses can miss those of real films by about 2 eV either way. Silica's is 9.9 eV against a measured 8.9 (Afanas'ev and Stesmans, 2000), and MgO's barriers on GaN are 2.3 eV for holes and 0.1 for electrons, against a measured 1.2 and 2.8 (Supardan and colleagues, 2019)."], "quench_ps": 14.1, "partly_crystallised": false, "strongest_bragg_peak_of_the_cations": 0.316, "barriers_ev": {"electrons": -0.562, "holes": 1.697}, "r2scan_gap_at_one_k_point_ev": 1.829, "largest_force_left_ev_angstrom": 0.098, "structure_from_learned_potential": {"lattice_angstrom": [[9.228, 5.328, 0.0], [-9.228, 5.328, 0.0], [0.0, 0.0, 45.98]], "sites_fractional": [["Si", 0.0007, 0.5016, 0.5956], ["Si", 0.1662, 0.837, 0.5958], ["Si", 0.0014, 0.0033, 0.5954], ["Si", 0.1706, 0.3375, 0.5955], ["Si", 0.3348, 0.6704, 0.5964], ["Si", 0.3342, 0.1708, 0.5955], ["Si", 0.5023, 0.5042, 0.5954], ["Si", 0.6685, 0.8361, 0.5966], ["Si", 0.5007, 0.0038, 0.5953], ["Si", 0.6657, 0.3321, 0.5958], ["Si", 0.8331, 0.665, 0.5967], ["Si", 0.8362, 0.1702, 0.5961], ["C", 0.1668, 0.6694, 0.5828], ["C", 0.333, 0.0031, 0.5822], ["C", 0.1681, 0.1697, 0.5819], ["C", 0.3357, 0.5038, 0.5822], ["C", 0.5021, 0.8361, 0.5828], ["C", 0.5009, 0.336, 0.5823], ["C", 0.6689, 0.6699, 0.5828], ["C", 0.8337, 0.0021, 0.5827], ["C", 0.6689, 0.1684, 0.5821], ["C", 0.8334, 0.4996, 0.5826], ["C", 0.9986, 0.8339, 0.5826], ["C", 0.0027, 0.3362, 0.5825], ["Si", 0.1666, 0.6671, 0.5414], ["Si", 0.333, 0.0005, 0.5412], ["Si", 0.1669, 0.1672, 0.541], ["Si", 0.3337, 0.5007, 0.5412], ["Si", 0.5005, 0.8337, 0.5415], ["Si", 0.5, 0.3337, 0.5412], ["Si", 0.6671, 0.6674, 0.5414], ["Si", 0.833, 0.0001, 0.5414], ["Si", 0.6672, 0.1669, 0.5412], ["Si", 0.8333, 0.4999, 0.5413], ["Si", 0.9994, 0.8331, 0.5414], ["Si", 0.0004, 0.3338, 0.5412], ["C", 0.1667, 0.5, 0.5277], ["C", 0.3333, 0.8333, 0.5277], ["C", 0.1667, 1.0, 0.5277], ["C", 0.3333, 0.3333, 0.5277], ["C", 0.5, 0.6667, 0.5277], ["C", 0.5, 0.1667, 0.5277], ["C", 0.6667, 0.5, 0.5277], ["C", 0.8333, 0.8333, 0.5277], ["C", 0.6667, 1.0, 0.5277], ["C", 0.8333, 0.3333, 0.5277], ["C", 0.0, 0.6667, 0.5277], ["C", 0.0, 0.1667, 0.5277], ["Si", 0.1667, 0.5, 0.4865], ["Si", 0.3333, 0.8333, 0.4865], ["Si", 0.1667, 1.0, 0.4865], ["Si", 0.3333, 0.3333, 0.4865], ["Si", 0.5, 0.6667, 0.4865], ["Si", 0.5, 0.1667, 0.4865], ["Si", 0.6667, 0.5, 0.4865], ["Si", 0.8333, 0.8333, 0.4865], ["Si", 0.6667, 1.0, 0.4865], ["Si", 0.8333, 0.3333, 0.4865], ["Si", 0.0, 0.6667, 0.4865], ["Si", 0.0, 0.1667, 0.4865], ["C", 0.1667, 0.6667, 0.4728], ["C", 0.3333, 0.0, 0.4728], ["C", 0.1667, 0.1667, 0.4728], ["C", 0.3333, 0.5, 0.4728], ["C", 0.5, 0.8333, 0.4728], ["C", 0.5, 0.3333, 0.4728], ["C", 0.6667, 0.6667, 0.4728], ["C", 0.8333, 0.0, 0.4728], ["C", 0.6667, 0.1667, 0.4728], ["C", 0.8333, 0.5, 0.4728], ["C", 0.0, 0.8333, 0.4728], ["C", 0.0, 0.3333, 0.4728], ["Si", 0.1667, 0.6667, 0.4317], ["Si", 0.3333, 0.0, 0.4317], ["Si", 0.1667, 0.1667, 0.4317], ["Si", 0.3333, 0.5, 0.4317], ["Si", 0.5, 0.8333, 0.4317], ["Si", 0.5, 0.3333, 0.4317], ["Si", 0.6667, 0.6667, 0.4317], ["Si", 0.8333, 0.0, 0.4317], ["Si", 0.6667, 0.1667, 0.4317], ["Si", 0.8333, 0.5, 0.4317], ["Si", 0.0, 0.8333, 0.4317], ["Si", 0.0, 0.3333, 0.4317], ["C", 1.0, 0.5, 0.4182], ["C", 0.1667, 0.8333, 0.4182], ["C", 0.0, 0.0, 0.4182], ["C", 0.1667, 0.3333, 0.4182], ["C", 0.3333, 0.6667, 0.4182], ["C", 0.3333, 0.1667, 0.4182], ["C", 0.5, 0.5, 0.4182], ["C", 0.6667, 0.8333, 0.4182], ["C", 0.5, 1.0, 0.4182], ["C", 0.6667, 0.3333, 0.4182], ["C", 0.8333, 0.6667, 0.4182], ["C", 0.8333, 0.1667, 0.4182], ["Si", 1.0, 0.5, 0.377], ["Si", 0.1667, 0.8333, 0.377], ["Si", 0.0, 0.0, 0.377], ["Si", 0.1667, 0.3333, 0.377], ["Si", 0.3333, 0.6667, 0.377], ["Si", 0.3333, 0.1667, 0.377], ["Si", 0.5, 0.5, 0.377], ["Si", 0.6667, 0.8333, 0.377], ["Si", 0.5, 1.0, 0.377], ["Si", 0.6667, 0.3333, 0.377], ["Si", 0.8333, 0.6667, 0.377], ["Si", 0.8333, 0.1667, 0.377], ["C", 0.1667, 0.6667, 0.3632], ["C", 0.3333, 0.0, 0.3632], ["C", 0.1667, 0.1667, 0.3632], ["C", 0.3333, 0.5, 0.3632], ["C", 0.5, 0.8333, 0.3632], ["C", 0.5, 0.3333, 0.3632], ["C", 0.6667, 0.6667, 0.3632], ["C", 0.8333, 0.0, 0.3632], ["C", 0.6667, 0.1667, 0.3632], ["C", 0.8333, 0.5, 0.3632], ["C", 0.0, 0.8333, 0.3632], ["C", 0.0, 0.3333, 0.3632], ["H", 0.1667, 0.6667, 0.34], ["H", 0.3333, 0.0, 0.34], ["H", 0.1667, 0.1667, 0.34], ["H", 0.3333, 0.5, 0.34], ["H", 0.5, 0.8333, 0.34], ["H", 0.5, 0.3333, 0.34], ["H", 0.6667, 0.6667, 0.34], ["H", 0.8333, 0.0, 0.34], ["H", 0.6667, 0.1667, 0.34], ["H", 0.8333, 0.5, 0.34], ["H", 0.0, 0.8333, 0.34], ["H", 0.0, 0.3333, 0.34], ["Si", 0.0005, 0.5039, 0.0002], ["Si", 0.168, 0.8367, 0.9993], ["Si", 0.0027, 0.006, 0.999], ["Si", 0.1676, 0.3372, 0.0003], ["Si", 0.3339, 0.669, 0.9998], ["Si", 0.3356, 0.1703, 0.9993], ["Si", 0.4984, 0.5032, 0.0007], ["Si", 0.6667, 0.8359, 0.0005], ["Si", 0.5016, 0.0021, 0.9985], ["Si", 0.6684, 0.3356, 0.0001], ["Si", 0.8335, 0.6682, 0.0003], ["Si", 0.8354, 0.1717, 0.9988], ["C", 0.1674, 0.67, 0.0134], ["C", 0.3352, 0.0029, 0.0128], ["C", 0.1679, 0.1693, 0.0134], ["C", 0.3326, 0.5029, 0.014], ["C", 0.5001, 0.8357, 0.0135], ["C", 0.5011, 0.3358, 0.0135], ["C", 0.6673, 0.6691, 0.014], ["C", 0.8357, 0.0045, 0.0127], ["C", 0.6677, 0.168, 0.0128], ["C", 0.834, 0.5025, 0.014], ["C", 0.0008, 0.8376, 0.0127], ["C", 0.0002, 0.3363, 0.0136], ["Si", 0.1669, 0.6673, 0.0546], ["Si", 0.3338, 0.0005, 0.0542], ["Si", 0.1667, 0.1668, 0.0545], ["Si", 0.3331, 0.5005, 0.0549], ["Si", 0.4998, 0.8338, 0.0545], ["Si", 0.5001, 0.3335, 0.0546], ["Si", 0.6667, 0.667, 0.0548], ["Si", 0.8341, 0.0011, 0.0543], ["Si", 0.6668, 0.1666, 0.0543], ["Si", 0.8334, 0.5004, 0.0548], ["Si", 0.0002, 0.8344, 0.0544], ["Si", 0.9998, 0.3337, 0.0546], ["C", 0.1667, 0.5, 0.0683], ["C", 0.3333, 0.8333, 0.0683], ["C", 0.1667, 1.0, 0.0683], ["C", 0.3333, 0.3333, 0.0683], ["C", 0.5, 0.6667, 0.0683], ["C", 0.5, 0.1667, 0.0683], ["C", 0.6667, 0.5, 0.0683], ["C", 0.8333, 0.8333, 0.0683], ["C", 0.6667, 1.0, 0.0683], ["C", 0.8333, 0.3333, 0.0683], ["C", 0.0, 0.6667, 0.0683], ["C", 0.0, 0.1667, 0.0683], ["Si", 0.1667, 0.5, 0.1095], ["Si", 0.3333, 0.8333, 0.1095], ["Si", 0.1667, 1.0, 0.1095], ["Si", 0.3333, 0.3333, 0.1095], ["Si", 0.5, 0.6667, 0.1095], ["Si", 0.5, 0.1667, 0.1095], ["Si", 0.6667, 0.5, 0.1095], ["Si", 0.8333, 0.8333, 0.1095], ["Si", 0.6667, 1.0, 0.1095], ["Si", 0.8333, 0.3333, 0.1095], ["Si", 0.0, 0.6667, 0.1095], ["Si", 0.0, 0.1667, 0.1095], ["C", 0.1667, 0.6667, 0.1232], ["C", 0.3333, 0.0, 0.1232], ["C", 0.1667, 0.1667, 0.1232], ["C", 0.3333, 0.5, 0.1232], ["C", 0.5, 0.8333, 0.1232], ["C", 0.5, 0.3333, 0.1232], ["C", 0.6667, 0.6667, 0.1232], ["C", 0.8333, 0.0, 0.1232], ["C", 0.6667, 0.1667, 0.1232], ["C", 0.8333, 0.5, 0.1232], ["C", 0.0, 0.8333, 0.1232], ["C", 0.0, 0.3333, 0.1232], ["Si", 0.1667, 0.6667, 0.1643], ["Si", 0.3333, 0.0, 0.1643], ["Si", 0.1667, 0.1667, 0.1643], ["Si", 0.3333, 0.5, 0.1643], ["Si", 0.5, 0.8333, 0.1643], ["Si", 0.5, 0.3333, 0.1643], ["Si", 0.6667, 0.6667, 0.1643], ["Si", 0.8333, 0.0, 0.1643], ["Si", 0.6667, 0.1667, 0.1643], ["Si", 0.8333, 0.5, 0.1643], ["Si", 0.0, 0.8333, 0.1643], ["Si", 0.0, 0.3333, 0.1643], ["C", 1.0, 0.5, 0.1779], ["C", 0.1667, 0.8333, 0.1779], ["C", 0.0, 0.0, 0.1779], ["C", 0.1667, 0.3333, 0.1779], ["C", 0.3333, 0.6667, 0.1779], ["C", 0.3333, 0.1667, 0.1779], ["C", 0.5, 0.5, 0.1779], ["C", 0.6667, 0.8333, 0.1779], ["C", 0.5, 1.0, 0.1779], ["C", 0.6667, 0.3333, 0.1779], ["C", 0.8333, 0.6667, 0.1779], ["C", 0.8333, 0.1667, 0.1779], ["Si", 1.0, 0.5, 0.219], ["Si", 0.1667, 0.8333, 0.219], ["Si", 0.0, 0.0, 0.219], ["Si", 0.1667, 0.3333, 0.219], ["Si", 0.3333, 0.6667, 0.219], ["Si", 0.3333, 0.1667, 0.219], ["Si", 0.5, 0.5, 0.219], ["Si", 0.6667, 0.8333, 0.219], ["Si", 0.5, 1.0, 0.219], ["Si", 0.6667, 0.3333, 0.219], ["Si", 0.8333, 0.6667, 0.219], ["Si", 0.8333, 0.1667, 0.219], ["C", 0.1667, 0.6667, 0.2328], ["C", 0.3333, 0.0, 0.2328], ["C", 0.1667, 0.1667, 0.2328], ["C", 0.3333, 0.5, 0.2328], ["C", 0.5, 0.8333, 0.2328], ["C", 0.5, 0.3333, 0.2328], ["C", 0.6667, 0.6667, 0.2328], ["C", 0.8333, 0.0, 0.2328], ["C", 0.6667, 0.1667, 0.2328], ["C", 0.8333, 0.5, 0.2328], ["C", 0.0, 0.8333, 0.2328], ["C", 0.0, 0.3333, 0.2328], ["H", 0.1667, 0.6667, 0.256], ["H", 0.3333, 0.0, 0.256], ["H", 0.1667, 0.1667, 0.256], ["H", 0.3333, 0.5, 0.256], ["H", 0.5, 0.8333, 0.256], ["H", 0.5, 0.3333, 0.256], ["H", 0.6667, 0.6667, 0.256], ["H", 0.8333, 0.0, 0.256], ["H", 0.6667, 0.1667, 0.256], ["H", 0.8333, 0.5, 0.256], ["H", 0.0, 0.8333, 0.256], ["H", 0.0, 0.3333, 0.256], ["Zn", 0.8312, 0.8346, 0.9464], ["O", 0.4793, 0.5172, 0.7539], ["O", 0.0108, 0.9537, 0.7953], ["O", 0.7423, 0.76, 0.9106], ["O", 0.3318, 0.6721, 0.9641], ["O", 0.7013, 0.9459, 0.7536], ["Zn", 0.6773, 0.6728, 0.6533], ["Zn", 0.907, 0.3969, 0.7088], ["O", 0.204, 0.6915, 0.9042], ["Zn", 0.8442, 0.2428, 0.8814], ["Hf", 0.932, 0.7305, 0.7097], ["O", 0.6719, 0.4217, 0.7368], ["Zn", 0.78, 0.1423, 0.775], ["Zn", 0.7543, 0.5613, 0.7694], ["O", 0.0022, 0.3669, 0.9112], ["O", 0.183, 0.1886, 0.6822], ["O", 0.0324, 0.0671, 0.7458], ["Zn", 0.9224, 0.0729, 0.8348], ["Hf", 0.1383, 0.1803, 0.7838], ["O", 0.8464, 0.1849, 0.9627], ["Zn", 0.351, 0.3426, 0.9409], ["O", 0.0787, 0.394, 0.6924], ["Hf", 0.7181, 0.8888, 0.8834], ["Zn", 0.1883, 0.0056, 0.9423], ["Zn", 0.2661, 0.5824, 0.703], ["Zn", 0.4681, 0.3841, 0.7878], ["O", 0.4933, 0.5032, 0.9654], ["Zn", 0.4148, 0.0675, 0.775], ["O", 0.1221, 0.8221, 0.7303], ["O", 0.4071, 0.7174, 0.7967], ["O", 0.3308, 0.1783, 0.6318], ["Hf", 0.0598, 0.205, 0.7135], ["O", 0.8577, 0.8882, 0.8524], ["O", 0.3329, 0.172, 0.9637], ["O", 0.5443, 0.907, 0.9058], ["Hf", 0.5492, 0.4876, 0.7149], ["O", 0.1806, 0.3446, 0.6314], ["Zn", 0.8394, 0.0074, 0.6532], ["O", 0.4984, 0.0123, 0.6304], ["O", 0.2934, 0.3934, 0.8013], ["O", 0.2028, 0.9841, 0.9015], ["O", 0.6466, 0.2747, 0.8409], ["O", 0.6742, 0.8369, 0.6334], ["O", 0.5031, 0.9938, 0.9629], ["O", 0.6603, 0.4698, 0.8028], ["O", 0.3384, 0.0334, 0.6809], ["O", 0.5365, 0.4154, 0.9146], ["Zn", 0.6076, 0.088, 0.9289], ["Zn", 0.8459, 0.3628, 0.9414], ["Hf", 0.2886, 0.8773, 0.8821], ["O", 0.4814, 0.0307, 0.7381], ["Zn", 0.4372, 0.6847, 0.8363], ["O", 0.6583, 0.3215, 0.6314], ["Zn", 0.8518, 0.9084, 0.7638], ["O", 0.7255, 0.2949, 0.6861], ["Hf", 0.5669, 0.0602, 0.8377], ["O", 0.2573, 0.8793, 0.7885], ["O", 0.7259, 0.5172, 0.8689], ["O", 0.8264, 0.2374, 0.7371], ["O", 0.0015, 0.5107, 0.9646], ["O", 0.3886, 0.5035, 0.6909], ["O", 0.1288, 0.1707, 0.8403], ["O", 0.9358, 0.4106, 0.8512], ["O", 0.4595, 0.0833, 0.8737], ["Hf", 0.0167, 0.2078, 0.9331], ["O", 0.3996, 0.317, 0.8631], ["O", 0.849, 0.1755, 0.6318], ["Zn", 0.7077, 0.0293, 0.7144], ["O", 0.3285, 0.184, 0.7779], ["O", 0.8221, 0.6467, 0.6322], ["O", 0.668, 0.8386, 0.965], ["O", 0.4942, 0.3313, 0.6826], ["Hf", 0.2974, 0.5381, 0.7689], ["Zn", 0.0105, 0.3339, 0.6525], ["Zn", 0.4951, 0.8592, 0.7626], ["O", 0.0042, 0.0122, 0.9617], ["Zn", 0.2824, 0.3784, 0.8442], ["O", 0.7048, 0.2629, 0.9075], ["O", 0.5887, 0.0749, 0.7945], ["O", 0.8285, 0.6663, 0.9645], ["Zn", 0.989, 0.843, 0.8333], ["O", 0.1923, 0.2342, 0.9132], ["O", 0.8525, 0.7364, 0.7504], ["Hf", 0.3479, 0.3603, 0.6597], ["O", 0.1657, 0.8362, 0.9636], ["O", 0.5567, 0.6975, 0.8655], ["O", 0.9901, 0.8831, 0.682], ["Zn", 0.3154, 0.8929, 0.7137], ["O", 0.677, 0.3408, 0.9645], ["O", 0.2267, 0.5307, 0.847], ["Zn", 0.6055, 0.5847, 0.8896], ["O", 0.3432, 0.6908, 0.7389], ["Zn", 0.4996, 0.8092, 0.943], ["Zn", 0.4607, 0.8391, 0.6573], ["Zn", 0.6342, 0.2291, 0.729], ["O", 0.3318, 0.6771, 0.6316], ["O", 0.9679, 0.6592, 0.8121], ["O", 0.7417, 0.0681, 0.8533], ["Zn", 0.812, 0.4761, 0.6557], ["O", 0.9512, 0.1962, 0.7995], ["O", 0.1252, 0.5401, 0.7899], ["O", 0.144, 0.8163, 0.8505], ["Zn", 0.6607, 0.5016, 0.9476], ["O", 0.5848, 0.0016, 0.6818], ["O", 0.3942, 0.8515, 0.8435], ["Zn", 0.1468, 0.6716, 0.6535], ["O", 0.9492, 0.5773, 0.6883], ["O", 0.1614, 0.8438, 0.6317], ["O", 0.8809, 0.0788, 0.6916], ["Zn", 0.0846, 0.8578, 0.7691], ["O", 0.0076, 0.0111, 0.6309], ["O", 0.165, 0.3384, 0.7496], ["O", 0.8652, 0.0731, 0.9051], ["O", 0.1666, 0.3336, 0.9649], ["O", 0.9989, 0.4989, 0.6322], ["O", 0.2848, 0.7488, 0.6835], ["Hf", 0.8048, 0.4864, 0.8338], ["Zn", 0.1635, 0.6678, 0.9448], ["Hf", 0.5607, 0.3031, 0.8803], ["O", 0.7085, 0.6528, 0.694], ["Hf", 0.2023, 0.7239, 0.8155], ["O", 0.5032, 0.5082, 0.6314], ["Zn", 0.2048, 0.1406, 0.8777], ["Hf", 0.544, 0.1585, 0.6648], ["Zn", 0.1176, 0.5134, 0.8824], ["Zn", 0.0437, 0.3891, 0.8189], ["Hf", 0.1636, 0.0035, 0.6597]]}, "structure_after_r2scan": {"lattice_angstrom": [[9.228, 5.328, 0.0], [-9.228, 5.328, 0.0], [0.0, 0.0, 45.98]], "sites_fractional": [["Si", 0.9994, 0.4988, 0.5954], ["Si", 0.1649, 0.8338, 0.5954], ["Si", 0.9992, 0.9999, 0.5956], ["Si", 0.1693, 0.3345, 0.5955], ["Si", 0.3336, 0.6672, 0.5959], ["Si", 0.3326, 0.1669, 0.5957], ["Si", 0.5004, 0.5006, 0.5956], ["Si", 0.6659, 0.832, 0.5965], ["Si", 0.4993, 0.0002, 0.5952], ["Si", 0.664, 0.3289, 0.5963], ["Si", 0.8318, 0.6625, 0.5967], ["Si", 0.8343, 0.1674, 0.5961], ["C", 0.1656, 0.6666, 0.5825], ["C", 0.3321, 0.0002, 0.5822], ["C", 0.1664, 0.1666, 0.5822], ["C", 0.3344, 0.5009, 0.5821], ["C", 0.5007, 0.8333, 0.5826], ["C", 0.4997, 0.333, 0.5826], ["C", 0.6671, 0.6666, 0.5828], ["C", 0.8319, 0.9992, 0.5828], ["C", 0.6673, 0.1659, 0.5822], ["C", 0.8318, 0.4969, 0.5827], ["C", 0.9974, 0.8316, 0.5826], ["C", 0.0014, 0.3336, 0.5825], ["Si", 0.1663, 0.6666, 0.5413], ["Si", 0.3329, 0.0001, 0.5412], ["Si", 0.1667, 0.1666, 0.5412], ["Si", 0.3336, 0.5001, 0.5412], ["Si", 0.5004, 0.8333, 0.5414], ["Si", 0.4998, 0.3331, 0.5414], ["Si", 0.6668, 0.6668, 0.5414], ["Si", 0.8326, 0.9996, 0.5414], ["Si", 0.667, 0.1666, 0.5413], ["Si", 0.8329, 0.4993, 0.5414], ["Si", 0.9992, 0.8327, 0.5414], ["Si", 0.0002, 0.3333, 0.5412], ["C", 0.1667, 0.5, 0.5277], ["C", 0.3333, 0.8333, 0.5277], ["C", 0.1667, 1.0, 0.5277], ["C", 0.3333, 0.3333, 0.5277], ["C", 0.5, 0.6667, 0.5277], ["C", 0.5, 0.1667, 0.5277], ["C", 0.6667, 0.5, 0.5277], ["C", 0.8333, 0.8333, 0.5277], ["C", 0.6667, 1.0, 0.5277], ["C", 0.8333, 0.3333, 0.5277], ["C", 0.0, 0.6667, 0.5277], ["C", 0.0, 0.1667, 0.5277], ["Si", 0.1667, 0.5, 0.4865], ["Si", 0.3333, 0.8333, 0.4865], ["Si", 0.1667, 1.0, 0.4865], ["Si", 0.3333, 0.3333, 0.4865], ["Si", 0.5, 0.6667, 0.4865], ["Si", 0.5, 0.1667, 0.4865], ["Si", 0.6667, 0.5, 0.4865], ["Si", 0.8333, 0.8333, 0.4865], ["Si", 0.6667, 1.0, 0.4865], ["Si", 0.8333, 0.3333, 0.4865], ["Si", 0.0, 0.6667, 0.4865], ["Si", 0.0, 0.1667, 0.4865], ["C", 0.1667, 0.6667, 0.4728], ["C", 0.3333, 0.0, 0.4728], ["C", 0.1667, 0.1667, 0.4728], ["C", 0.3333, 0.5, 0.4728], ["C", 0.5, 0.8333, 0.4728], ["C", 0.5, 0.3333, 0.4728], ["C", 0.6667, 0.6667, 0.4728], ["C", 0.8333, 0.0, 0.4728], ["C", 0.6667, 0.1667, 0.4728], ["C", 0.8333, 0.5, 0.4728], ["C", 0.0, 0.8333, 0.4728], ["C", 0.0, 0.3333, 0.4728], ["Si", 0.1667, 0.6667, 0.4317], ["Si", 0.3333, 0.0, 0.4317], ["Si", 0.1667, 0.1667, 0.4317], ["Si", 0.3333, 0.5, 0.4317], ["Si", 0.5, 0.8333, 0.4317], ["Si", 0.5, 0.3333, 0.4317], ["Si", 0.6667, 0.6667, 0.4317], ["Si", 0.8333, 0.0, 0.4317], ["Si", 0.6667, 0.1667, 0.4317], ["Si", 0.8333, 0.5, 0.4317], ["Si", 0.0, 0.8333, 0.4317], ["Si", 0.0, 0.3333, 0.4317], ["C", 1.0, 0.5, 0.4182], ["C", 0.1667, 0.8333, 0.4182], ["C", 0.0, 0.0, 0.4182], ["C", 0.1667, 0.3333, 0.4182], ["C", 0.3333, 0.6667, 0.4182], ["C", 0.3333, 0.1667, 0.4182], ["C", 0.5, 0.5, 0.4182], ["C", 0.6667, 0.8333, 0.4182], ["C", 0.5, 1.0, 0.4182], ["C", 0.6667, 0.3333, 0.4182], ["C", 0.8333, 0.6667, 0.4182], ["C", 0.8333, 0.1667, 0.4182], ["Si", 1.0, 0.5, 0.377], ["Si", 0.1667, 0.8333, 0.377], ["Si", 0.0, 0.0, 0.377], ["Si", 0.1667, 0.3333, 0.377], ["Si", 0.3333, 0.6667, 0.377], ["Si", 0.3333, 0.1667, 0.377], ["Si", 0.5, 0.5, 0.377], ["Si", 0.6667, 0.8333, 0.377], ["Si", 0.5, 1.0, 0.377], ["Si", 0.6667, 0.3333, 0.377], ["Si", 0.8333, 0.6667, 0.377], ["Si", 0.8333, 0.1667, 0.377], ["C", 0.1667, 0.6667, 0.3632], ["C", 0.3333, 0.0, 0.3632], ["C", 0.1667, 0.1667, 0.3632], ["C", 0.3333, 0.5, 0.3632], ["C", 0.5, 0.8333, 0.3632], ["C", 0.5, 0.3333, 0.3632], ["C", 0.6667, 0.6667, 0.3632], ["C", 0.8333, 0.0, 0.3632], ["C", 0.6667, 0.1667, 0.3632], ["C", 0.8333, 0.5, 0.3632], ["C", 0.0, 0.8333, 0.3632], ["C", 0.0, 0.3333, 0.3632], ["H", 0.1667, 0.6667, 0.34], ["H", 0.3333, 0.0, 0.34], ["H", 0.1667, 0.1667, 0.34], ["H", 0.3333, 0.5, 0.34], ["H", 0.5, 0.8333, 0.34], ["H", 0.5, 0.3333, 0.34], ["H", 0.6667, 0.6667, 0.34], ["H", 0.8333, 0.0, 0.34], ["H", 0.6667, 0.1667, 0.34], ["H", 0.8333, 0.5, 0.34], ["H", 0.0, 0.8333, 0.34], ["H", 0.0, 0.3333, 0.34], ["Si", 0.9987, 0.5002, 0.0002], ["Si", 0.1669, 0.8343, 0.9994], ["Si", 0.0016, 0.003, 0.9998], ["Si", 0.1671, 0.3348, 0.001], ["Si", 0.3325, 0.6656, 0.0003], ["Si", 0.3346, 0.1663, 0.9997], ["Si", 0.4987, 0.5012, 0.0008], ["Si", 0.6669, 0.8329, 0.0009], ["Si", 0.5005, 0.9983, 0.9986], ["Si", 0.6677, 0.3329, 0.0], ["Si", 0.833, 0.6648, 0.0008], ["Si", 0.8341, 0.1683, 0.9994], ["C", 0.166, 0.6673, 0.0133], ["C", 0.3345, 0.9997, 0.0129], ["C", 0.1676, 0.1669, 0.0136], ["C", 0.3328, 0.5005, 0.0142], ["C", 0.4997, 0.8327, 0.0136], ["C", 0.5005, 0.3334, 0.0133], ["C", 0.667, 0.6664, 0.0142], ["C", 0.8348, 0.0019, 0.0132], ["C", 0.6665, 0.1655, 0.0128], ["C", 0.8331, 0.4993, 0.0142], ["C", 0.0002, 0.8349, 0.013], ["C", 0.9994, 0.3338, 0.0138], ["Si", 0.1665, 0.6668, 0.0545], ["Si", 0.3337, 0.9998, 0.0542], ["Si", 0.1666, 0.1663, 0.0546], ["Si", 0.3333, 0.5002, 0.0549], ["Si", 0.4997, 0.8332, 0.0546], ["Si", 0.5001, 0.3331, 0.0545], ["Si", 0.6665, 0.6663, 0.0549], ["Si", 0.8339, 0.0007, 0.0545], ["Si", 0.6665, 0.1662, 0.0543], ["Si", 0.8331, 0.4997, 0.0549], ["Si", 0.0001, 0.8339, 0.0545], ["Si", 0.9995, 0.3333, 0.0547], ["C", 0.1667, 0.5, 0.0683], ["C", 0.3333, 0.8333, 0.0683], ["C", 0.1667, 1.0, 0.0683], ["C", 0.3333, 0.3333, 0.0683], ["C", 0.5, 0.6667, 0.0683], ["C", 0.5, 0.1667, 0.0683], ["C", 0.6667, 0.5, 0.0683], ["C", 0.8333, 0.8333, 0.0683], ["C", 0.6667, 1.0, 0.0683], ["C", 0.8333, 0.3333, 0.0683], ["C", 0.0, 0.6667, 0.0683], ["C", 0.0, 0.1667, 0.0683], ["Si", 0.1667, 0.5, 0.1095], ["Si", 0.3333, 0.8333, 0.1095], ["Si", 0.1667, 1.0, 0.1095], ["Si", 0.3333, 0.3333, 0.1095], ["Si", 0.5, 0.6667, 0.1095], ["Si", 0.5, 0.1667, 0.1095], ["Si", 0.6667, 0.5, 0.1095], ["Si", 0.8333, 0.8333, 0.1095], ["Si", 0.6667, 1.0, 0.1095], ["Si", 0.8333, 0.3333, 0.1095], ["Si", 0.0, 0.6667, 0.1095], ["Si", 0.0, 0.1667, 0.1095], ["C", 0.1667, 0.6667, 0.1232], ["C", 0.3333, 0.0, 0.1232], ["C", 0.1667, 0.1667, 0.1232], ["C", 0.3333, 0.5, 0.1232], ["C", 0.5, 0.8333, 0.1232], ["C", 0.5, 0.3333, 0.1232], ["C", 0.6667, 0.6667, 0.1232], ["C", 0.8333, 0.0, 0.1232], ["C", 0.6667, 0.1667, 0.1232], ["C", 0.8333, 0.5, 0.1232], ["C", 0.0, 0.8333, 0.1232], ["C", 0.0, 0.3333, 0.1232], ["Si", 0.1667, 0.6667, 0.1643], ["Si", 0.3333, 0.0, 0.1643], ["Si", 0.1667, 0.1667, 0.1643], ["Si", 0.3333, 0.5, 0.1643], ["Si", 0.5, 0.8333, 0.1643], ["Si", 0.5, 0.3333, 0.1643], ["Si", 0.6667, 0.6667, 0.1643], ["Si", 0.8333, 0.0, 0.1643], ["Si", 0.6667, 0.1667, 0.1643], ["Si", 0.8333, 0.5, 0.1643], ["Si", 0.0, 0.8333, 0.1643], ["Si", 0.0, 0.3333, 0.1643], ["C", 1.0, 0.5, 0.1779], ["C", 0.1667, 0.8333, 0.1779], ["C", 0.0, 0.0, 0.1779], ["C", 0.1667, 0.3333, 0.1779], ["C", 0.3333, 0.6667, 0.1779], ["C", 0.3333, 0.1667, 0.1779], ["C", 0.5, 0.5, 0.1779], ["C", 0.6667, 0.8333, 0.1779], ["C", 0.5, 1.0, 0.1779], ["C", 0.6667, 0.3333, 0.1779], ["C", 0.8333, 0.6667, 0.1779], ["C", 0.8333, 0.1667, 0.1779], ["Si", 1.0, 0.5, 0.219], ["Si", 0.1667, 0.8333, 0.219], ["Si", 0.0, 0.0, 0.219], ["Si", 0.1667, 0.3333, 0.219], ["Si", 0.3333, 0.6667, 0.219], ["Si", 0.3333, 0.1667, 0.219], ["Si", 0.5, 0.5, 0.219], ["Si", 0.6667, 0.8333, 0.219], ["Si", 0.5, 1.0, 0.219], ["Si", 0.6667, 0.3333, 0.219], ["Si", 0.8333, 0.6667, 0.219], ["Si", 0.8333, 0.1667, 0.219], ["C", 0.1667, 0.6667, 0.2328], ["C", 0.3333, 0.0, 0.2328], ["C", 0.1667, 0.1667, 0.2328], ["C", 0.3333, 0.5, 0.2328], ["C", 0.5, 0.8333, 0.2328], ["C", 0.5, 0.3333, 0.2328], ["C", 0.6667, 0.6667, 0.2328], ["C", 0.8333, 0.0, 0.2328], ["C", 0.6667, 0.1667, 0.2328], ["C", 0.8333, 0.5, 0.2328], ["C", 0.0, 0.8333, 0.2328], ["C", 0.0, 0.3333, 0.2328], ["H", 0.1667, 0.6667, 0.256], ["H", 0.3333, 0.0, 0.256], ["H", 0.1667, 0.1667, 0.256], ["H", 0.3333, 0.5, 0.256], ["H", 0.5, 0.8333, 0.256], ["H", 0.5, 0.3333, 0.256], ["H", 0.6667, 0.6667, 0.256], ["H", 0.8333, 0.0, 0.256], ["H", 0.6667, 0.1667, 0.256], ["H", 0.8333, 0.5, 0.256], ["H", 0.0, 0.8333, 0.256], ["H", 0.0, 0.3333, 0.256], ["Zn", 0.8327, 0.828, 0.9471], ["O", 0.4612, 0.4799, 0.7542], ["O", 0.0042, 0.9241, 0.7938], ["O", 0.7556, 0.7377, 0.9111], ["O", 0.327, 0.664, 0.9645], ["O", 0.6842, 0.9104, 0.7538], ["Zn", 0.6745, 0.6659, 0.6535], ["Zn", 0.8879, 0.3681, 0.7094], ["O", 0.2017, 0.6826, 0.9049], ["Zn", 0.8519, 0.2199, 0.8815], ["Hf", 0.9239, 0.7091, 0.7098], ["O", 0.6629, 0.3968, 0.7371], ["Zn", 0.7625, 0.1047, 0.7756], ["Zn", 0.7612, 0.5276, 0.7713], ["O", 0.0007, 0.3561, 0.9118], ["O", 0.1746, 0.1763, 0.6809], ["O", 0.0135, 0.0313, 0.742], ["Zn", 0.9095, 0.0398, 0.8336], ["Hf", 0.122, 0.1418, 0.7785], ["O", 0.8449, 0.1779, 0.9631], ["Zn", 0.3554, 0.3385, 0.9425], ["O", 0.064, 0.3725, 0.6928], ["Hf", 0.7275, 0.8712, 0.8856], ["Zn", 0.1845, 0.0022, 0.9418], ["Zn", 0.2549, 0.5621, 0.7038], ["Zn", 0.4527, 0.3418, 0.7858], ["O", 0.4965, 0.503, 0.9652], ["Zn", 0.3979, 0.0232, 0.7772], ["O", 0.1121, 0.7903, 0.7307], ["O", 0.3933, 0.6779, 0.7985], ["O", 0.3291, 0.17, 0.632], ["Hf", 0.0444, 0.1806, 0.7115], ["O", 0.8618, 0.865, 0.8522], ["O", 0.3318, 0.1645, 0.964], ["O", 0.5717, 0.8924, 0.9087], ["Hf", 0.5448, 0.4684, 0.7154], ["O", 0.1793, 0.3406, 0.6315], ["Zn", 0.829, 0.0006, 0.6522], ["O", 0.497, 0.0044, 0.6304], ["O", 0.2715, 0.3428, 0.8016], ["O", 0.1662, 0.9592, 0.9002], ["O", 0.6254, 0.2353, 0.8423], ["O", 0.6677, 0.8284, 0.6333], ["O", 0.5012, 0.9856, 0.9631], ["O", 0.6401, 0.4186, 0.8016], ["O", 0.3295, 0.0191, 0.6815], ["O", 0.5343, 0.3981, 0.9143], ["Zn", 0.6143, 0.0709, 0.9297], ["Zn", 0.8411, 0.3529, 0.941], ["Hf", 0.2499, 0.8523, 0.8807], ["O", 0.4701, 0.9996, 0.7395], ["Zn", 0.4349, 0.6689, 0.8389], ["O", 0.6577, 0.3171, 0.6321], ["Zn", 0.8377, 0.8741, 0.7619], ["O", 0.7067, 0.2639, 0.6884], ["Hf", 0.552, 0.0234, 0.8406], ["O", 0.2417, 0.8315, 0.7893], ["O", 0.7098, 0.4828, 0.8673], ["O", 0.8106, 0.2074, 0.7383], ["O", 0.9973, 0.5031, 0.9644], ["O", 0.3823, 0.4875, 0.6918], ["O", 0.0774, 0.1997, 0.8524], ["O", 0.9218, 0.378, 0.8499], ["O", 0.4424, 0.0468, 0.8772], ["Hf", 0.0169, 0.2001, 0.9352], ["O", 0.3727, 0.2686, 0.8631], ["O", 0.8467, 0.1726, 0.6319], ["Zn", 0.6905, 0.0015, 0.7151], ["O", 0.3113, 0.141, 0.776], ["O", 0.821, 0.644, 0.6323], ["O", 0.6711, 0.8342, 0.9655], ["O", 0.4869, 0.3164, 0.6828], ["Hf", 0.2832, 0.4996, 0.7701], ["Zn", 0.01, 0.3311, 0.6519], ["Zn", 0.4787, 0.8222, 0.7641], ["O", 0.0023, 0.0087, 0.9625], ["Zn", 0.2792, 0.3582, 0.8446], ["O", 0.7026, 0.2413, 0.9065], ["O", 0.5725, 0.032, 0.797], ["O", 0.8295, 0.661, 0.965], ["Zn", 0.9583, 0.7916, 0.8299], ["O", 0.1952, 0.2238, 0.9168], ["O", 0.8382, 0.7012, 0.7505], ["Hf", 0.3446, 0.3513, 0.6596], ["O", 0.1639, 0.8337, 0.9635], ["O", 0.5615, 0.6837, 0.8666], ["O", 0.9915, 0.8654, 0.6826], ["Zn", 0.3062, 0.8769, 0.7134], ["O", 0.6765, 0.3375, 0.9643], ["O", 0.2266, 0.5188, 0.8484], ["Zn", 0.6125, 0.5683, 0.8893], ["O", 0.3251, 0.6538, 0.7412], ["Zn", 0.4971, 0.7935, 0.9444], ["Zn", 0.4565, 0.8248, 0.6573], ["Zn", 0.6177, 0.2001, 0.7303], ["O", 0.3299, 0.6708, 0.6312], ["O", 0.9374, 0.615, 0.807], ["O", 0.7292, 0.0332, 0.8543], ["Zn", 0.812, 0.4733, 0.6544], ["O", 0.9404, 0.151, 0.7977], ["O", 0.109, 0.4898, 0.7925], ["O", 0.1049, 0.7584, 0.8492], ["Zn", 0.6627, 0.4991, 0.9471], ["O", 0.5707, 0.9807, 0.6824], ["O", 0.37, 0.8212, 0.8446], ["Zn", 0.1532, 0.6676, 0.6519], ["O", 0.9296, 0.5496, 0.6891], ["O", 0.16, 0.8371, 0.6314], ["O", 0.8626, 0.051, 0.6916], ["Zn", 0.0698, 0.8106, 0.7702], ["O", 0.0018, 0.0033, 0.6312], ["O", 0.1513, 0.3053, 0.7482], ["O", 0.8804, 0.0589, 0.9052], ["O", 0.1665, 0.3318, 0.9656], ["O", 0.9985, 0.4957, 0.6321], ["O", 0.2768, 0.7287, 0.6842], ["Hf", 0.7852, 0.4415, 0.8331], ["Zn", 0.16, 0.6635, 0.9458], ["Hf", 0.5439, 0.2712, 0.8814], ["O", 0.7008, 0.6381, 0.6943], ["Hf", 0.1844, 0.6745, 0.8168], ["O", 0.4998, 0.5017, 0.6317], ["Zn", 0.1686, 0.1259, 0.8804], ["Hf", 0.535, 0.1446, 0.6649], ["Zn", 0.1229, 0.4973, 0.8841], ["Zn", 0.037, 0.3358, 0.8226], ["Hf", 0.1566, 0.9919, 0.6594]]}, "definitions": "The barrier for holes is the channel's valence edge less the insulator's, and that for electrons is the insulator's conduction edge less the channel's. By our own rule, the glass's valence edge passes over one filled level for every 20 anions, which in oxides usually puts it 0.2 to 0.7 eV under the highest, and with nitrogen can put it further. Its conduction edge passes over up to as many empty levels that are spread over fewer than ten atoms.", "run_times": ["r²SCAN and HSE06 on the channel's crystal (8 atoms): 8 s on 16 vCPUs (Intel Xeon).", "melt, quench and vibrations of the glass with PET-MAD, 6 runs (122 atoms): 1,444 to 3,245 s each on 4 vCPUs (AMD EPYC, Intel Xeon).", "r²SCAN relaxation of the glass in the DFT code, 6 runs (122 atoms): 225 to 778 s each on 16 vCPUs (Intel Xeon).", "levels of the glass in the DFT code, once with HSE06 and twice with dielectric-dependent PBE0, 6 runs (122 atoms): 836 to 1,852 s each on 16 vCPUs (Intel Xeon).", "melt and quench of the insulator on the channel with PET-MAD, 10 runs (295 atoms): 1,008 to 1,310 s each on 16 vCPUs (AMD EPYC, Intel Xeon).", "r²SCAN relaxation of the stack in the DFT code, 10 runs (391 atoms): 294 to 875 s each on 16 vCPUs (Intel Xeon)."]}